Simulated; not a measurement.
{"formula": "Li2ReCl6", "space_group": "R-3", "property": "Bader charges", "method": {"name": "r²SCAN+rVV10, with Bader's analysis of the density", "program": "our DFT code", "known_error": "In our tests on over 100 crystals, our DFT code's and VASP's mean charges of an element differed by 0.01 e in the median, and by about 0.3 e at most, in perchlorates, where our DFT code's match a calculation with all the electrons."}, "notes": ["A Bader charge is not an oxidation state: in a salt it's usually smaller, and in an alloy it also counts how the atoms share the space.", "Our own script averages the atoms' charges, and gives any maximum of the density on a bond between two like atoms of a non-metal or metalloid to those atoms.", "The values leave out spin–orbit coupling.", "The remaining notes are on the crystal's structure and ground state.", "Without a U, the gap in r²SCAN+rVV10 of a compound with moments on an open d shell can be several times too narrow.", "With spin–orbit coupling a gap in r²SCAN+rVV10 is usually too narrow, so it needn't be nearer the real one than the gap without.", "The magnetic orders were compared without spin–orbit coupling, which is strong on Re, and can change which is lowest.", "r²SCAN+rVV10 can choose the wrong magnetic order, or give one to a crystal that really has none."], "values": {"mean_charges_e": {"Li": 0.91, "Re": 1.82, "Cl": -0.61}, "mean_basin_volumes_Å3": {"Li": 3.5, "Re": 13.3, "Cl": 28.4}}, "structure": {"cell": {"a": 6.192, "c": 17.248}, "sites": [["Li", "6c", 0, 0, 0.3322], ["Re", "3a", 0, 0, 0], ["Cl", "18f", 0.003, 0.3147, 0.0787]], "relaxed_in": "r²SCAN+rVV10", "starting_structure": "a calculated one, made by putting other elements into a structure from the Materials Project or the Crystallography Open Database and relaxing it with the learned potential PET-OMat"}, "ground_state": {"method": "r²SCAN+rVV10", "program": "our DFT code", "energy_above_hull_meV_per_atom": 0, "magnetic_order": "antiferromagnetic"}, "run_times": {"this_property": ["Our DFT code, r²SCAN+rVV10 single point with Bader charges (18 atoms, 108 k-points, spin-polarised): 51 s on 16 vCPUs (Intel Xeon)."]}}